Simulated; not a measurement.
{"formula": "Ca3BiSb", "space_group": "Pmmn", "property": "refractive index and optical absorption", "method": {"name": "r²SCAN+rVV10 by independent particles, moved to HSE06's gap, without excitons, local fields, phonons or spin–orbit coupling", "program": "dft", "known_error": "In our tests on 54 crystals with direct gaps over 1.2 eV, it missed the refractive index measured below the gap by 3% on average, while Abbe numbers were about a quarter too high, and absorption near the edge was often only half the measured."}, "notes": ["If p, d or f levels of Bi and Sb form a band edge, spin–orbit coupling mixes them, which can brighten a weak or forbidden transition, though not one that parity forbids, and can shrink the spread between polarisations.", "The onsets share the error of HSE06's gap. In our tests on 56 compounds of Tl, Pb or Bi, HSE06 without spin–orbit coupling missed the measured gap by 0.5 eV on average, and was usually too wide.", "The remaining notes are on the crystal's structure and ground state.", "Without spin–orbit coupling, the gap in r²SCAN+rVV10 of a compound of Pb, Bi or Po can be far wider than the real one, as it is in PbTe and Bi₂Te₃.", "With spin–orbit coupling a gap in r²SCAN+rVV10 is usually too narrow, so it needn't be nearer the real one than the gap without."], "caution": "Some of these results are doubtful; see the notes after them.", "structure": {"origin_choice": 2, "cell": {"a": 4.706, "b": 7.545, "c": 9.397}, "sites": [["Ca", "2a", 0.25, 0.25, 0.0648], ["Ca", "4e", 0.25, 0.0154, 0.6735], ["Bi", "2b", 0.25, 0.75, 0.1477], ["Sb", "2a", 0.25, 0.25, 0.3949]], "relaxed_in": "r²SCAN+rVV10", "starting_structure": "a calculated one from the Alexandria database"}, "values": {"refractive_index_at_long_wavelengths": 3.1, "electronic_permittivity": 9.59, "refractive_index_at_589_nm": 4.19, "refractive_index_at_589_nm_by_polarisation": {"along a": 4.09, "along b": 4.19, "along c": 4.31}, "birefringence_at_long_wavelengths": 0.12, "birefringence_at_589_nm": 0.224, "abbe_number": null, "onset_of_direct_absorption_at_1_per_μm_eV": 1.77, "onset_above_band_gap_eV": 0.75, "onset_of_direct_absorption_at_10_per_μm_eV": 1.94, "direct_absorption_at_589_nm_per_μm": 19, "efficiency_of_an_ideal_solar_cell_0.5_μm_thick_by_direct_absorption_percent": 15.8}, "ground_state": {"method": "r²SCAN+rVV10", "program": "dft", "energy_above_hull_meV_per_atom": 23, "magnetic_order": "none"}, "notes_on_the_results": {"notes": ["Every transition is moved up by 0.18 eV, which makes the least direct gap 1.08 eV, as in HSE06. The band gap in HSE06 is 1.03 eV, and without phonons nothing is absorbed between the two.", "The transition across r²SCAN+rVV10's least direct gap, at Γ, is forbidden or nearly so: its Kane energy 2|p|²/m is under 0.01 eV. The first transition at that point whose mean Kane energy is 1 eV or more lies 0.39 eV higher.", "Direct absorption that is under 1 per μm, but can still matter in a thick piece, begins at the least direct gap of 1.08 eV.", "Some polarisation reaches 1 per μm at 1.53 eV, and at 1.81 eV all of them do, a spread of 0.29 eV. By axis, it is first reached at 1.76 eV along a, 1.53 eV along b and 1.81 eV along c.", "Up to 8 eV, the mean ε₂, smoothed, has a peak of 18 at 3.0 eV.", "Light of 589 nm lies above the direct gap, so the index there is the real part of a complex one, which we haven't tested and which can change fast with the wavelength. The mean index doesn't rise from 656 nm to 486, where it is 4.22 and 4.21, so it has no Abbe number.", "Sunlight (AM1.5G) offers 46.8 mA/cm² above the band gap of 1.03 eV, of which a film 500 nm thick on a mirror, with no reflection at its front, absorbs 23.9 by direct transitions. With only the radiative loss of a perfect absorber with that gap, a film's efficiency would be 15.8%.", "Spin–orbit coupling, which is left out, narrows the least direct gap by 0.20 eV, and may move the onsets by as much."]}, "run_times": {"this_property": ["HSE06 single point with band energies (10 atoms, 54 k-points, bands at 5 k-points): 37 s on 16 vCPUs (AMD EPYC).", "r²SCAN+rVV10 single point with independent-particle optics, 2 runs (10 atoms, 108 k-points): 36 s (1 k-point for the optics, 47 empty bands) and 9.7 min (88 empty bands) on 4 vCPUs (AMD EPYC).", "Together these used 51 vCPU-minutes."]}}